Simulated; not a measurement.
{"formula": "Ba3ZnSb2O9", "space_group": "P6_3/mmc", "property": "barrier to an ion's migration", "of": {"ion": "Zn", "charge": 2, "mechanism": "interstitial", "path": "the easiest that leads in all three directions"}, "method": {"name": "r²SCAN in a supercell, on paths from nudged elastic bands in the learned potential PET-MAD", "program": "The DFT code, with UPET 0.3.1 and ASE 3.30 for the paths", "known_error": "For insulators' own interstitials we have compared only four barriers with measurements, and plain r²SCAN was 0.2 to 0.4 eV too low for F in three fluorites, and 0.06 for Ag in AgBr."}, "notes": ["The barrier is the least energy, above the lowest form of one isolated interstitial, at which the hops that were found join into one network in three directions. The energy to make the interstitial, its binding to other defects, and zero-point motion are left out.", "The supercell has 90 atoms and repeats every 10.2 Å, with the crystal's lattice held. The interstitial is made by adding Zn²⁺, against a uniform background charge, so no polaron goes with it.", "The potential's own figures and the hops' lengths come from structures that the learned potential PET-MAD relaxed and DFT didn't. The potential was trained on r²SCAN, and has no notion of charge.", "The search follows a limited number of forms and hops, and can miss a lower path.", "Fixed settings of the search for hops, unless a run says otherwise: BFGS relaxes the defect's forms to 0.015 eV/Å or for 150 steps, whichever comes first. Each hop is first relaxed halfway along, in up to 5 of the roomiest ways past the atoms in between. Only hops that may bear on a barrier, and a few more, get a band, by one of those ways. Another way gets one only if its middle lies below that band's top, so a lower way can be missed. A band starts with 5 to 9 images between its ends, and has springs of 1 eV/Å² and the improved tangent. FIRE moves it to 0.3 eV/Å or for 25 steps, and then, with its top image climbing and looser limits for the others, to 0.04 eV/Å or for 80 steps. A band that passes a resting place is split there. A top image that hasn't settled is then moved on its own, by BFGS. A hop is given up if its ends relax to other places, if over 0.12 eV/Å is left on its top image, or if an atom jumps over 2.2 Å between images. In a larger cell BFGS relaxes each form and saddle to 0.01 eV/Å or for 110 steps, with a saddle kept from moving along its unstable mode, or along its band if none is found. It counts as lost there if its fastest atom's distance to one of its 4 nearest neighbours changes by over 0.3 Å. Any band still running 120 minutes into the search is stopped, and so is any relaxation at 180 minutes.", "Fixed settings of the denser bands in PET-MAD: up to 12 hops that still have no saddle, and may decide the easiest path or the barrier that was asked for, get such bands from two starts, and keep the lower. Those have 7 to 35 images between their ends, whatever number the run has set, and springs of 5 eV/Å². FIRE moves them whole for up to 250 steps, and only then do their top images climb, by BFGS. They are given up 220 minutes into the search, and in this potential the search's other two limits on time are 180 minutes longer than usual.", "Fixed settings of DFT's correction of a hop: it takes up to 10 quasi-Newton steps, which start from the potential's force constants and move no atom over 0.2 Å. They end once the next is predicted to change the energy by under 0.02 eV, or 0.06 after the last that is allowed, and that change is added. A saddle whose first forces reach 0.15 eV/Å (rms) is also tested by a step off it, if any step is left.", "The values leave out spin–orbit coupling.", "The remaining notes are on the crystal's structure and ground state.", "The gap in r²SCAN is typically 20 to 30% too narrow, by our tests."], "caution": "Some of these results are doubtful; see the notes after them.", "values": {"barrier_in_all_three_directions_eV": 0.75, "hops_calculated_in_DFT": [{"between": "form B and form D", "atoms_move_by_Å": [2.31, 1.19], "saddle_above_the_lowest_form_eV": 0.66}, {"between": "form A and form D", "length_Å": 1.9, "saddle_above_the_lowest_form_eV": 0.75}], "energy_above_the_lowest_form_eV": {"form B": 0.0, "form A": 0.05, "form C": 0.14}, "neighbours_of_the_moving_ion": {"at_the_limiting_saddle": "2 O at 1.80 Å", "nearest_other_atom_there": "O at 2.17 Å", "nearest_O_there_had_they_not_moved": "1.50 to 1.86 Å"}, "by_the_learned_potential_alone": {"barrier_in_all_three_directions_without_size_correction_eV": null, "energies_along_the_limiting_hop_without_size_correction_eV": [0.0, 0.06, 0.2, 0.52, 0.72, 0.61, 0.42], "limiting_hop_bows_by_Å": 0.2}}, "structure": {"cell": {"a": 5.865, "c": 14.493}, "sites": [["Ba", "2b", 0, 0, 0.25], ["Ba", "4f", "1/3", "2/3", 0.088], ["Zn", "2a", 0, 0, 0], ["Sb", "4f", "1/3", "2/3", 0.6516], ["O", "6h", 0.5185, 0.037, 0.25], ["O", "12k", 0.1693, 0.3386, 0.5841]], "relaxed_in": "r²SCAN", "starting_structure": "a measured one from the Crystallography Open Database"}, "ground_state": {"method": "r²SCAN", "program": "dft", "energy_above_hull_meV_per_atom": 0, "magnetic_order": "none"}, "notes_on_the_results": {"notes": ["As the potential relaxes it in this supercell, without DFT, the interstitial can rest in several forms. Form A is at (0.33, 0.67, 0.25), with 3 O at 1.83 Å. Form B, which is 0.03 eV higher, is a pair of Zn atoms 2.38 Å apart, in place of one on a site of Zn. Form C, which is 0.12 eV higher, is at (0.00, 0.50, 0.00), with 4 O at 1.97 Å, 2 Ba at 2.72 Å and 2 Sb at 2.82 Å. Form D, which is 0.41 eV higher, is at (0.17, 0.35, 0.18), with 4 O at 1.97 to 2.01 Å and 2 Ba at 2.65 to 2.70 Å.", "The potential's figures are counted from its own lowest form, which it puts 0.03 eV below the one that is lowest in r²SCAN.", "For the lowest interstitial and the other forms, DFT's energy is that of a structure which the potential relaxed and DFT didn't, since DFT's forces on it were already small.", "The barrier isn't corrected for the strain between the defect and its periodic copies, which is often worth 0.1 eV. The potential's correction, from a cell of 270 atoms (17.6 Å), wasn't applied, since its energies shift there against each other by up to 0.21 eV, which is more than strain would explain, so the cell's size may matter more than usual. With the larger cell's energies, the potential's own barrier would go from 0.72 to 0.86 eV. No elastic band was run there, and its forms and saddles were only relaxed again, so one of them may have turned into another.", "On the potential's interstitial and saddle, r²SCAN found forces of 0.08 eV/Å (rms). Relaxing the saddle in r²SCAN moved atoms by up to 0.03 Å. That took 1 step for the saddle.", "Of 12 candidate hops, the potential has a finished band for 8. The search dropped 4 of the 12 beforehand, for lying over about 5 eV halfway or for sliding to another resting place. With no correction for the cell's size, it has the limiting hop's top at 0.72 eV. The lowest hops that this calculation left to the potential are one from form B to form C, in which 2 atoms move together, by 2.07 and 1.19 Å, with its top at 0.51 eV; one from form B to form B, in which the interstitial only turns in place, 2 atoms moving by 1.37 and 1.37 Å, at 0.61 eV; one from form D to form D, of 3.08 Å along a, at 0.64 eV.", "The easiest path, which crosses the crystal in the ab plane, takes 0.33 eV with a size correction, by a calculation that rests partly on structures which only the potential relaxed.", "The potential's own barrier has no value, since the interstitial's forms shift against each other by 0.15 eV between supercells of 90 and 270 atoms. Taken as they stand, its energies give 0.72 eV in this supercell.", "In the supercell the potential has 0.51 eV for the saddle that limits its own easiest path, and on the same structures, with no atom moved, a second potential, PET-OMat, has 0.51 eV."]}, "run_times": {"this_property": ["The learned potential PET-MAD, relaxations and nudged elastic bands for an interstitial's hops, then single points of the smaller cell in PET-OMat (91 atoms, at least 8 paths, minima and saddles relaxed again with 271 atoms): 35 min on 16 vCPUs (Intel Xeon).", "The learned potential PET-MAD, finite-difference Hessian to precondition DFT's steps, 5 runs (91 atoms): 2.1 to 2.3 min each on 4 vCPUs (AMD EPYC), summing to 11 min.", "r²SCAN single point, 7 runs (91 atoms, 1 k-point, charged cell): 46 to 60 s each on 4 vCPUs (Intel Xeon), summing to 6.6 min.", "Together these used 10 vCPU-hours."]}}